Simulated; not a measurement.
{"formula": "K2Mg3SiAs4", "space_group": "C222", "property": "effective masses", "method": {"name": "r²SCAN+rVV10 without spin–orbit coupling or phonons, as the bare bands' conductivity masses, averaged over each edge's carriers at 300 K", "program": "The DFT code and BoltzTraP2 26.3.1", "known_error": "In our tests against HSE06 with spin–orbit coupling, r²SCAN's mean masses were 8% off for the electrons of 12 semiconductors and 13% off for the holes of nine, which were mostly too light."}, "notes": ["A carrier's mass is the harmonic mean over directions.", "The distance to the next band is the least at one k-point, among the states within 0.1 eV of the edge.", "Coordinates of k are in the reciprocal axes of the conventional cell.", "The remaining notes are on the crystal's structure and ground state.", "The gap in r²SCAN+rVV10 is typically 20 to 30% too narrow, by our tests."], "values": {"electron_mass_mₑ": 0.46, "electron_masses_by_direction_mₑ": {"along a": 0.34, "along c": 0.34, "along b": 1.7}, "electron_density_of_states_mass_mₑ": 0.83, "effective_density_of_conduction_states_at_300_K_per_cm3": 1.9e+19, "conduction_bottom_at": "near k = (0.5, 0, 0.5)", "distance_to_the_next_conduction_band_eV": 0.76, "hole_mass_mₑ": 0.73, "hole_masses_by_direction_mₑ": {"along b": 0.42, "along a": 0.89, "along c": 1.6}, "hole_density_of_states_mass_mₑ": 1.2, "effective_density_of_valence_states_at_300_K_per_cm3": 3.5e+19, "valence_top_at": "near k = (0, 0, 0.4)", "distance_to_the_next_valence_band_eV": 0.23}, "structure": {"cell": {"a": 6.022, "b": 14.05, "c": 6.024}, "sites": [["K", "4k", 0.25, 0.25, 0.2589], ["Mg", "2a", 0, 0, 0], ["Mg", "2b", 0, 0.5, 0], ["Mg", "2c", 0.5, 0, 0.5], ["Si", "2d", 0, 0, 0.5], ["As", "8l", 0.2265, 0.1055, 0.7269]], "relaxed_in": "r²SCAN+rVV10", "starting_structure": "a calculated one, made by putting other elements into a structure from the Materials Project or the Crystallography Open Database and relaxing it with the learned potential PET-OMat"}, "ground_state": {"method": "r²SCAN+rVV10", "program": "dft", "energy_above_hull_meV_per_atom": 10, "magnetic_order": "none"}, "run_times": {"this_property": ["r²SCAN+rVV10 single point with band energies, 2 runs (10 atoms, 36 k-points): 6 s (bands at 2 k-points) and 30 s (bands at 42 k-points) on 4 vCPUs (Intel Xeon).", "r²SCAN+rVV10 single point with band energies, 5 runs (10 atoms, 36 k-points): from 8 s (bands at 257 k-points) to 38 s (bands at 320 k-points) on 16 vCPUs, summing to 2.0 min.", "BoltzTraP2, band interpolation and Boltzmann transport (10 atoms, 3 bands, 771 irreducible k-points): 17 s on 4 vCPUs (Intel Xeon).", "Together these used 35 vCPU-minutes."]}}